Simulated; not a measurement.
{"formula": "Ru4AuAl5", "space_group": "P4/mmm", "property": "Mössbauer parameters", "of": {"nucleus": "197Au"}, "method": {"name": "r²SCAN", "program": "dft", "known_error": "Those of linear gold(I) were 11 to 38% too small, and those of square-planar gold(III) up to 1.9 mm/s off, most of all where the measured one is near zero."}, "notes": ["Spin–orbit coupling is left out, which can move the gradients at and beside Au. In our tests it moved some heavy elements' by next to nothing, and Bi's in Bi₂Se₃ by over half.", "The line was fitted to shifts from −1.47 to +2.45 mm/s, so one outside that range may be further off."], "structure": {"cell": {"a": 3.04, "c": 14.864}, "sites": [["Ru", "2g", 0, 0, 0.2009], ["Ru", "2g", 0, 0, 0.4008], ["Au", "1a", 0, 0, 0], ["Al", "1d", 0.5, 0.5, 0.5], ["Al", "2h", 0.5, 0.5, 0.1161], ["Al", "2h", 0.5, 0.5, 0.3044]], "relaxed_in": "r²SCAN", "starting_structure": "a calculated one from the Alexandria database"}, "values": {"sites": {"Au": {"isomer_shift_mm_per_s": null, "quadrupole_splitting_mm_per_s": -2.35, "Vzz_1e21_V_per_m2": -22.2, "asymmetry": 0, "Vzz_axis": "along c (towards a neighbouring Ru)"}}}, "ground_state": {"method": "r²SCAN", "program": "dft", "energy_above_hull_meV_per_atom": 39, "magnetic_order": "none"}, "notes_on_the_results": {"notes": ["The parameters are for atoms at rest. Velocities are for the γ ray of 77.3 keV. The splitting has the sign of eQVzz, for the ground level's tabulated quadrupole moment Q of +547 mb (Stone, IAEA, INDC(NDS)-0833, 2021).", "At Au the isomer shift comes out as +3.31 mm/s.", "By Löwdin's projections in the DFT code, Au's d orbitals hold 9.58 electrons, and dxy + dx²−y² − (dxz + dyz)/2 − dz² is +0.05, with z along the axis of Vzz. These counts move charge from anions to cations, so they compare only between sites with like neighbours, and to about 0.03 electron. A positive imbalance makes Vzz more positive, but uneven p orbitals, which aren't counted, often outweigh it.", "The isomer shift is against a source in Pt, from the density at the nucleus by a straight line that is fitted to the measured shifts of 12 sites. It misses those by nearly a fifth of their range, so the shift isn't given as a value."]}, "run_times": {"this_property": ["r²SCAN single point with electric field gradients (10 atoms, 2,888 k-points): 81 s on 4 vCPUs (Intel Xeon).", "r²SCAN single point with electric field gradients on a coarser k-mesh as a check (10 atoms, 1,350 k-points): 31 s on 4 vCPUs (Intel Xeon).", "r²SCAN single point (10 atoms, 676 k-points): 17 s on 4 vCPUs (AMD EPYC).", "Together these used 8.6 vCPU-minutes."]}}